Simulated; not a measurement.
{"formula": "Mg3Ag2Bi", "space_group": "P4/mmm", "property": "optical response and colour of a metal", "method": {"name": "r²SCAN", "program": "dft", "known_error": "In our tests on 21 metals, its reflectance near 633 nm missed the measured one by 4 percentage points in the median, but by 19 to 28 in copper, TiN and AuAl₂, and in an earlier test by 38 in VN."}, "notes": ["The spectrum is that of independent particles, without local fields or spin–orbit coupling. The free electrons' damping isn't calculated, but taken as 0.1 eV. The transitions between bands are smeared by 0.1 eV, and their lifetimes, which would smooth peaks and dips, are left out.", "A reflectance is a flat surface's at normal incidence, and the colour is that of its mirror reflection in daylight. They and ε are means over polarisations. The film is free-standing and has that mean ε, and the sunlight is AM1.5G. The sphere is far smaller than the wavelength, and a value for a range is a mean over photon energy.", "r²SCAN puts the filled d bands of Ag too high, so any transitions from them begin too low, in a true metal by some tenths of an eV.", "The lowest plasmon is taken as the first energy at which ε₁ rises through zero with an ε₂ under 2, or under 5 if that zero is sharp. The strongest peak of energy loss can lie far higher. Over 8 eV ε₁ often grazes zero, so the plasmon can be many eV wide, and another zero could have counted. Its energy hasn't been tested against measurement."], "structure": {"cell": {"a": 3.358, "c": 11.162}, "sites": [["Mg", "1a", 0, 0, 0], ["Mg", "2g", 0, 0, 0.2882], ["Ag", "2h", 0.5, 0.5, 0.1421], ["Bi", "1d", 0.5, 0.5, 0.5]], "relaxed_in": "r²SCAN", "starting_structure": "a calculated one from the Alexandria database"}, "values": {"unscreened_plasma_energy_of_free_electrons_eV": 6.68, "least_unscreened_plasma_energy_over_polarisations_eV": 5.6, "polarisation_of_plasmon_and_onset": "across c", "lowest_plasmon_eV": 10.15, "interband_onset_eV": null, "reflectance_percent": {"450 nm": 76, "550 nm": 84, "633 nm": 83, "650 nm": 82}, "permittivity_at_633_nm": {"ε1": -28, "ε2": 18}, "interband_ε2": {"0.5 eV": 109, "0.75 eV": 89, "1 eV": 52, "1.25 eV": 42, "1.5 eV": 31, "2 eV": 16, "3 eV": 5.4, "5 eV": 2.8}, "plasmonic_quality_−ε1/ε2_at_633_nm": 1.5, "colour_CIELAB": {"L*": 93, "a*": -2, "b*": 4, "C*": 5}, "sunlight_absorbed_by_an_opaque_piece_percent": 18, "daylight_through_a_10_nm_film_percent": 22, "width_of_hyperbolic_range_eV": 0.0, "absorption_of_a_small_sphere_in_water_um2_per_um3": {"400 to 700 nm": 11, "700 to 1350 nm": 2.1}, "mean_interband_ε2_from_800_to_2500_nm": 62}, "ground_state": {"method": "r²SCAN", "program": "dft", "energy_above_hull_meV_per_atom": 98, "magnetic_order": "none"}, "notes_on_the_results": {"notes": ["The free electrons' plasma energy is 6.68 eV (7.2 across c and 5.6 along c). The plasmon is given for light polarised across c, where the crystal conducts best. With the transitions between bands, the lowest plasmon lies at 10.15 eV, where that polarisation's ε₁ rises through zero and ε₂, with the free electrons' part, is 0.84.", "Up to 8 eV, the mean ε₂ of the transitions between bands has local peaks of 113 at 0.6 eV and 5.5 at 4.5 eV. For light polarised across c, the ε₂ of the transitions between bands is already over 1 at 0.3 eV, the lowest energy that is looked at, so no onset is given. A clear window, in which it stays under 1 just above the plasmon, is looked for only where the plasmon lies under 5 eV.", "Between 0.5 and 5 eV, a small sphere of it in water absorbs with its most prominent peak at 4.32 eV, where its cross-section for each volume is 114 μm² per μm³ and ε is −3.9 + 3.8i for the polarisation that absorbs most. By 5 eV that cross-section has risen further, to 181. The sphere's plasmon needs ε₁ near −3.5 and a small ε₂."]}, "run_times": {"this_property": ["r²SCAN single point with independent-particle optics (6 atoms, 486 k-points, 80 bands, k·p interpolation between the k-points): 93 s on 4 vCPUs (Intel Xeon)."]}}